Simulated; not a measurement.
{"formula": "In3Ga8Sn", "space_group": "P3m1", "property": "relaxed structure and formation energy", "method": {"name": "r²SCAN", "program": "dft", "known_error": "On alloys and other crystals with few anions or none in our tests, it missed measured formation enthalpies by 0.05 eV per atom and volumes by 1.5% on average. Its competing phases and elements may have used any of our builds. Put on one zero, their energies agreed within 0.13 meV per atom in nine of ten, but about one magnetic run in fifty ended in another state."}, "notes": ["The values with spin–orbit coupling rest on a further run, with no atom moved. All the others leave it out.", "The hull is built from a list of measured and predicted phases of these elements, in the same method. Most of those were relaxed by a learned potential and then loosely by DFT, which in a few left the potential's cell as it was.", "The states at the Fermi level are averaged over about 0.1 eV.", "A label such as In1 counts that element's sites, in the structure's order.", "The formation energy is relative to tetragonal In, α-Ga and grey Sn.", "Our list of phases has no other structure of this formula, so none was compared.", "r²SCAN puts grey tin, the reference for Sn, about 0.1 eV per atom too far below white tin, the metal (against the real difference in Mehl et al., arXiv:2010.07168). So a metal's formation energy can be about 0.1 eV too high for each Sn atom, as our fit to measured intermetallics also finds, with a wide scatter. That changes its energy above the hull only where elemental Sn is a competing phase."], "values": {"formation_energy_eV_per_atom": 0.141, "energy_above_hull_meV_per_atom": 141, "cohesive_energy_eV_per_atom": 2.62, "band_gap_eV": 0.0, "states_at_fermi_level_per_eV_per_atom": 0.38, "unenhanced_sommerfeld_coefficient_mJ_per_K2_per_mol_of_atoms": 0.89, "density_g_per_cm3": 6.72, "volume_Å3_per_atom": 21.03, "magnetic_order": "none", "formation_energy_with_spin_orbit_eV_per_atom": 0.143, "band_gap_with_spin_orbit_eV": 0.0, "states_at_fermi_level_with_spin_orbit_per_eV_per_atom": 0.38, "dimensions_of_bonding": 3, "is_polar": true, "nearest_neighbours_Å": {"Ga–Ga": 2.76, "In–Ga": 3.18, "In–Sn": 3.21, "In–In": 3.24}, "neighbours": {"In1": "1 In at 3.24 Å, 12 Ga (6 at 3.26, 3 at 3.27 and 3 at 3.37 Å) and 3 Sn at 3.58 Å", "In2": "12 Ga (3 at 3.22, 6 at 3.32 and 3 at 3.36 Å) and 4 In (1 at 3.24 and 3 at 3.47 Å)", "In3": "12 Ga (3 at 3.18, 3 at 3.34 and 6 at 3.35 Å), 1 Sn at 3.21 Å and 3 In at 3.47 Å", "Ga1": "6 Ga (3 at 2.80 and 3 at 2.84 Å) and 6 In (3 at 3.34 and 3 at 3.36 Å) [icosahedron]", "Ga2": "6 Ga at 2.79 Å, 3 In at 3.37 Å and 3 Sn at 3.39 Å [icosahedron]", "Ga3": "6 Ga at 2.77 to 2.96 Å, 5 In (1 at 3.18, 2 at 3.26 and 2 at 3.32 Å) and 1 Sn at 3.34 Å [icosahedron]", "Ga4": "6 Ga at 2.76 to 2.96 Å, 4 In (1 at 3.22, 1 at 3.27 and 2 at 3.35 Å) and 2 Sn at 3.22 Å [icosahedron]", "Sn": "4 In (1 at 3.21 and 3 at 3.58 Å) and 12 Ga (6 at 3.22, 3 at 3.34 and 3 at 3.39 Å)"}, "lowest_mixture_of_other_formulas": [{"formula": "Ga", "share_of_atoms": 0.667}, {"formula": "In", "share_of_atoms": 0.25}, {"formula": "Sn", "share_of_atoms": 0.083}], "energy_above_that_mixture_meV_per_atom": 141}, "structure": {"cell": {"a": 5.727, "c": 8.887}, "sites": [["In", "1a", 0, 0, 0], ["In", "1a", 0, 0, 0.3646], ["In", "1b", "1/3", "2/3", 0.484], ["Ga", "1c", "2/3", "1/3", 0.4297], ["Ga", "1c", "2/3", "1/3", 0.9273], ["Ga", "3d", 0.4944, 0.5056, 0.1748], ["Ga", "3d", 0.8392, 0.1608, 0.6791], ["Sn", "1b", "1/3", "2/3", 0.8448]], "relaxed_in": "r²SCAN", "before_relaxation": {"source": "a calculated one from the Alexandria database", "space_group": "P3m1", "cell": {"a": 5.935, "c": 8.638}, "sites": [["In", "1a", 0, 0, 0], ["In", "1a", 0, 0, 0.3681], ["In", "1b", "1/3", "2/3", 0.494], ["Ga", "1c", "2/3", "1/3", 0.4342], ["Ga", "1c", "2/3", "1/3", 0.9326], ["Ga", "3d", 0.4953, 0.5047, 0.1829], ["Ga", "3d", 0.8384, 0.1616, 0.6845], ["Sn", "1b", "1/3", "2/3", 0.8646]]}}, "notes_on_the_results": {"notes": ["DFT reaches this structure both by itself and after a learned potential has taken the relaxation's first steps. No distortion of lower symmetry was looked for, except any that an order of spins or orbitals brings, so the crystal may be unstable against one.", "No moments survive from a start with parallel spins."]}, "run_times": {"relaxation_and_ground_state": ["The learned potential PET-MAD, first guess at the structure, which DFT may not use (12 atoms): 11 s on 4 vCPUs (AMD EPYC).", "r²SCAN single point, 4 runs (12 atoms): from 11 s (144 k-points, light settings) to 18 s (144 k-points, spin-polarised, light settings) on 4 vCPUs (AMD EPYC), summing to 56 s.", "r²SCAN relaxation, 4 runs (12 atoms): from 11 s (240 k-points, 5 steps) to 34 s (450 k-points, 8 steps) on 16 vCPUs (AMD EPYC), summing to 89 s.", "r²SCAN relaxation, 3 runs (12 atoms): from 17 s (72 k-points, 5 steps) to 38 s (75 k-points, 11 steps) on 4 vCPUs (AMD EPYC), summing to 81 s.", "r²SCAN single point with band energies (12 atoms, 240 k-points, bands at 117 k-points): 15 s on 16 vCPUs (AMD EPYC).", "r²SCAN single point with density of states (12 atoms, 100 k-points, 800-point k-mesh for the density of states): 12 s on 16 vCPUs (AMD EPYC).", "r²SCAN+SOC single point with density of states (12 atoms, 100 k-points, 800-point k-mesh for the density of states): 30 s on 16 vCPUs (AMD EPYC).", "Together these used 49 vCPU-minutes."]}}